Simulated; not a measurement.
{"formula": "CoMn3N4", "space_group": "I-42m", "property": "band gap", "method": {"name": "HSE06, without phonons or spin–orbit coupling", "program": "dft", "known_error": "In our tests HSE06 and r²SCAN disagreed on which magnets are half-metals, as on Co₂MnSi and Co₂FeSi, and we have no test of one spin's gap against measurement."}, "notes": ["HSE06 exaggerates a metal's splitting of the spins, and can make a half-metal of one that really has no such gap, or no moments.", "The calculation keeps the crystal's symmetry, so it could miss a gap that needs orbitals or charges to order, or atoms to pair.", "The remaining notes are on the crystal's structure and ground state.", "r²SCAN can give a metal moments that are too large, or that the real one lacks, and can choose the wrong order.", "r²SCAN's large moments on Mn made several metals' volumes over 5% too large in our tests.", "r²SCAN puts the magnetic metals Cr, Fe and Co too low in energy beside many of their compounds, so this crystal's energy above the hull may be too high."], "values": {"band_gap_eV": 0.0, "gap_of_one_spin_eV": 2.88}, "structure": {"cell": {"a": 4.422, "c": 8.905}, "sites": [["Co", "2a", 0, 0, 0], ["Mn", "2b", 0, 0, 0.5], ["Mn", "4d", 0, 0.5, 0.25], ["N", "8i", 0.2526, 0.2526, 0.377]], "relaxed_in": "r²SCAN", "starting_structure": "a calculated one from the Alexandria database"}, "ground_state": {"method": "r²SCAN", "program": "dft", "energy_above_hull_meV_per_atom": 93, "band_gap_eV": 0.0, "magnetic_order": "ferrimagnetic"}, "notes_on_the_results": {"notes": ["It is a half-metal in HSE06: the minority spin has a gap of 2.88 eV, with the Fermi level about 1.9 eV above the gap's lower edge.", "In r²SCAN it isn't a half-metal."]}, "run_times": {"this_property": ["HSE06 single point with band energies, 2 runs (8 atoms, 6×6×6 k-mesh, bands at 8 k-points, spin-polarised): 3.2 to 3.6 min each on 16 vCPUs (AMD EPYC).", "PBEsol+U single point, 4 runs (8 atoms, 32 k-points, spin-polarised): 5 to 8 s each on 4 vCPUs (AMD EPYC), summing to 26 s.", "PBEsol+U search for the lowest filling of the orbitals (8 atoms, 32 k-points, spin-polarised, light settings): 12 s on 4 vCPUs (AMD EPYC).", "Together these used 1.9 vCPU-hours."]}}